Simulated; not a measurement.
{"formula": "Nb2Pt", "space_group": "P4_2/mnm", "property": "Bader charges", "method": {"name": "r²SCAN, with Bader's analysis of the density", "program": "our DFT code", "known_error": "In our tests on over 100 crystals, our DFT code's and VASP's mean charges of an element differed by 0.01 e in the median, and by about 0.3 e at most, in perchlorates, where our DFT code's match a calculation with all the electrons."}, "notes": ["Sites are numbered by element in the order of the structure's list, and are given only where an element's atoms differ by 0.05 e or more.", "A Bader charge is not an oxidation state: in a salt it's usually smaller, and in an alloy it also counts how the atoms share the space.", "Our own script averages the atoms' charges, and gives any maximum of the density on a bond between two like atoms of a non-metal or metalloid to those atoms.", "Electrons between the atoms, as in an electride, count as an atom's unless the density has a maximum there.", "The values leave out spin–orbit coupling."], "structure": {"cell": {"a": 9.956, "c": 5.143}, "sites": [["Nb", "4f", 0.392, 0.392, 0], ["Nb", "8i", 0.1252, 0.4619, 0], ["Nb", "8j", 0.1781, 0.1781, 0.2534], ["Pt", "2a", 0, 0, 0], ["Pt", "8i", 0.0675, 0.7354, 0]], "relaxed_in": "r²SCAN", "starting_structure": "a calculated one from the Materials Project"}, "values": {"mean_charges_e": {"Nb": 0.8, "Pt": -1.6}, "charges_of_unlike_sites_e": {"Nb1": 0.78, "Nb2": 0.87, "Nb3": 0.74, "Pt1": -1.23, "Pt2": -1.69}, "mean_basin_volumes_Å3": {"Nb": 15.0, "Pt": 20.9}}, "ground_state": {"method": "r²SCAN", "program": "our DFT code", "energy_above_hull_meV_per_atom": 4, "magnetic_order": "none"}, "run_times": {"this_property": ["Our DFT code, r²SCAN single point with Bader charges (30 atoms, 180 k-points): 37 s on 16 vCPUs (AMD EPYC)."]}}